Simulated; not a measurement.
{"formula": "Ra2MnCl6", "space_group": "P2_1/c", "property": "relaxed structure and formation energy", "method": {"name": "r²SCAN+U+rVV10 (U = 1.7 eV on Mn)", "program": "dft", "known_error": "On oxides and halides with a U in our tests, it missed measured formation enthalpies by 0.03 eV per atom and volumes by 2% on average."}, "notes": ["DFT took every step of the relaxation. No distortion of lower symmetry was looked for, except any that an order of spins or orbitals brings, so the crystal may be unstable against one.", "The values with spin–orbit coupling rest on a further run, with no atom moved and the spins started along c. All the others leave it out.", "The hull is built from a list of measured and predicted phases of these elements, in the same method. Most of those were relaxed by a learned potential and then loosely by DFT, which in a few left the potential's cell as it was.", "The energies of the metals with a U, and of O₂, F₂ and Cl₂, each have a shift that is fitted to measured formation enthalpies.", "A label such as Cl1 counts that element's sites, in the structure's order.", "The formation energy is relative to bcc Ra, Mn's fitted energy and Cl₂'s fitted energy.", "Our list of phases has no other structure of this formula, so none was compared.", "Nearly all the compounds of Ra from which the hull is built are copies of like elements' compounds, so a missing competing phase is likelier than usual.", "Radium has no stable isotope, so this crystal is radioactive.", "In our tests on five chlorides and bromides, the gap in r²SCAN with a U was up to 1.5 eV too narrow.", "r²SCAN+U+rVV10 can choose the wrong magnetic order, or give one to a crystal that really has none."], "structure": {"cell": {"a": 6.652, "b": 8.03, "c": 11.674, "beta": 122.73}, "sites": [["Ra", "4e", 0.2846, 0.097, 0.7405], ["Mn", "2a", 0, 0, 0], ["Cl", "4e", 0.175, 0.0166, 0.2513], ["Cl", "4e", 0.2091, 0.7141, 0.0433], ["Cl", "4e", 0.3567, 0.1655, 0.0387]], "relaxed_in": "r²SCAN+U+rVV10 (U = 1.7 eV on Mn)", "before_relaxation": {"source": "a guess, made by putting other elements into another crystal's structure, with its cell estimated from like compounds, by learned potentials and a fit to DFT's volumes", "space_group": "P2_1/c", "cell": {"a": 6.748, "b": 7.31, "c": 11.675, "beta": 125.15}, "sites": [["Ra", "4e", 0.2839, 0.1045, 0.7428], ["Mn", "2a", 0, 0, 0], ["Cl", "4e", 0.1528, 0.0248, 0.251], ["Cl", "4e", 0.2089, 0.7107, 0.053], ["Cl", "4e", 0.3639, 0.1612, 0.047]]}}, "values": {"formation_energy_eV_per_atom": -2.473, "energy_above_hull_meV_per_atom": 2, "band_gap_eV": 4.46, "gap_is_direct": true, "least_direct_gap_eV": 4.46, "density_g_per_cm3": 4.56, "volume_Å3_per_atom": 29.14, "magnetic_order": "antiferromagnetic", "kind_of_order_is_decided_in_this_method": true, "net_moment_μB_per_formula_unit": 0.0, "formation_energy_with_spin_orbit_eV_per_atom": -2.471, "band_gap_with_spin_orbit_eV": 4.46, "dimensions_of_bonding": 3, "is_polar": false, "nearest_neighbours_Å": {"Mn–Cl": 2.51, "Ra–Cl": 3.18}, "neighbours": {"Ra": "9 Cl at 3.18 to 3.66 Å", "Mn": "6 Cl (2 at 2.51, 2 at 2.54 and 2 at 2.59 Å) [MnCl₆ octahedron, angles 86 to 94°]", "Cl1": "1 Mn at 2.51 Å and 3 Ra (1 at 3.21, 1 at 3.24 and 1 at 3.66 Å)", "Cl2": "1 Mn at 2.59 Å and 3 Ra (1 at 3.25, 1 at 3.29 and 1 at 3.30 Å)", "Cl3": "1 Mn at 2.54 Å and 3 Ra (1 at 3.18, 1 at 3.26 and 1 at 3.29 Å)"}, "lowest_mixture_of_other_formulas": [{"formula": "RaCl2", "space_group": "Pnma", "share_of_atoms": 0.667, "formation_energy_eV_per_atom": -2.896, "structure_is_by_analogy": true}, {"formula": "MnCl2", "space_group": "R-3m", "share_of_atoms": 0.333, "formation_energy_eV_per_atom": -1.635, "structure_is_from": "the Materials Project"}], "energy_above_that_mixture_meV_per_atom": 2}, "notes_on_the_results": {"notes": ["The lowest orders that were compared lie within 1 meV per magnetic atom of each other, so in this method the crystal would order only below about 10 K, if at all, unless other pairs of spins couple more strongly.", "Through its 9 Cl, Ra shares faces with 2 Ra and 2 Mn, edges with 2 Ra and 1 Mn, and corners with 8 Ra and 1 Mn. Through its 6 Cl, Mn shares faces with 4 Ra, edges with 2 Ra, and corners with 2 Ra.", "The relaxed crystal is itself among the listed phases, one built by analogy with a form of Ba₂MnCl₆.", "Occupations of the d shells' natural orbitals, out of 1 for each spin, with U = 1.7 eV on Mn: Mn, majority 1.00 × 4, 0.99 and minority 0.10, 0.09, 0.03 × 2, 0.02.", "The band gap is direct, at the zone-boundary point k = (0.5, 0, 0). The valence bands are as high at the zone-boundary point k = (0, 0.5, 0.5), to within 0.01 eV. Here k is in the reciprocal axes of the conventional cell."]}, "run_times": {"relaxation_and_ground_state": ["r²SCAN+U+rVV10 single point, 17 runs (spin-polarised): from 23 s (18 atoms, 18 k-points, light settings) to 2.0 min (18 atoms, 72 k-points) on 16 vCPUs, summing to 14 min.", "r²SCAN+U+rVV10 single point, 2 runs (18 atoms, spin-polarised, light settings): 74 s (12 k-points) and 1.7 min (16 k-points) on 4 vCPUs (Intel Xeon).", "r²SCAN+U+rVV10 relaxation, 2 runs (18 atoms, 24 k-points, spin-polarised): 73 s (2 steps) and 6.0 min (10 steps) on 16 vCPUs (Intel Xeon).", "r²SCAN+U+rVV10 single point with band energies, 4 runs (18 atoms, spin-polarised): from 61 s (12 k-points, bands at 11 k-points) to 2.0 min (72 k-points, bands at 44 k-points) on 16 vCPUs (Intel Xeon), summing to 6.7 min.", "r²SCAN+U+rVV10+SOC single point with band energies (18 atoms, 12 k-points, bands at 11 k-points): 4.0 min on 16 vCPUs (Intel Xeon).", "Together these used 8.6 vCPU-hours."]}}